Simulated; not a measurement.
{"formula": "Y3InC", "space_group": "Pm-3m", "property": "Bader charges", "method": {"name": "r²SCAN, with Bader's analysis of the density", "program": "our DFT code", "known_error": "In our tests on over 100 crystals, our DFT code's and VASP's mean charges of an element differed by 0.01 e in the median, and by about 0.3 e at most, in perchlorates, where our DFT code's match a calculation with all the electrons."}, "notes": ["A Bader charge is not an oxidation state: in a salt it's usually smaller, and in an alloy it also counts how the atoms share the space.", "Our own script averages the atoms' charges, and gives any maximum of the density on a bond between two like atoms of a non-metal or metalloid to those atoms.", "Electrons between the atoms, as in an electride, count as an atom's unless the density has a maximum there."], "caution": "The crystal's structure or ground state is in some doubt; see the notes after the results.", "values": {"mean_charges_e": {"Y": 1.6, "In": -2.4, "C": -2.4}, "mean_basin_volumes_Å3": {"Y": 17.4, "In": 47.1, "C": 19.9}}, "structure": {"cell": {"a": 4.919}, "sites": [["Y", "3c", 0, 0.5, 0.5], ["In", "1a", 0, 0, 0], ["C", "1b", 0.5, 0.5, 0.5]], "relaxed_in": "r²SCAN", "starting_structure": "a calculated one from the Materials Project"}, "ground_state": {"method": "r²SCAN", "program": "our DFT code", "energy_above_hull_meV_per_atom": 0, "magnetic_order": "none"}, "notes_on_the_results": {"notes": ["The remaining notes are on the crystal's structure and ground state.", "The ground state's bands, in r²SCAN, touch or overlap only slightly, and that functional can close a real gap."]}, "run_times": {"this_property": ["Our DFT code, r²SCAN single point with Bader charges (5 atoms, 686 k-points): 3 s on 4 vCPUs (AMD EPYC)."]}}